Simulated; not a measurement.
{"formula": "FrLiMgPo2", "space_group": "I-4m2", "property": "spin–orbit splittings at the band edges", "method": {"name": "r²SCAN with spin–orbit coupling", "program": "dft", "known_error": "In our tests on 11 semiconductors with no atom heavier than tellurium, r²SCAN's split-off energies were typically 5% under the measured ones (in Carrier and Wei, arXiv:cond-mat/0403409), while its gaps are usually too narrow, and its spin splittings have had only one test against measurement (Sakano et al., arXiv:1205.3005)."}, "notes": ["The bands, and so the gap, were made self-consistent with spin–orbit coupling, with no atom moved.", "Coordinates of k are in the reciprocal axes of the conventional cell.", "The remaining notes are on the crystal's structure and ground state.", "Nearly all the compounds of Fr and Po from which the hull is built are copies of like elements' compounds, so a missing competing phase is likelier than usual.", "Without spin–orbit coupling, the gap in r²SCAN+rVV10 of a compound of Pb, Bi or Po can be far wider than the real one, as it is in PbTe and Bi₂Te₃.", "With spin–orbit coupling a gap in r²SCAN+rVV10 is usually too narrow, so it needn't be nearer the real one than the gap without."], "values": {"r²SCAN_gap_without_the_coupling_eV": 2.02, "r²SCAN_gap_with_the_coupling_eV": 1.31, "valence_top_at": "near k = (0.01, 0.01, 0)", "conduction_bottom_at": "Γ", "valence_spin_splitting_meV": 9, "valence_spin_splitting_coefficient_α_eV_Å": 0.21, "conduction_spin_splitting_meV": 1, "conduction_spin_splitting_coefficient_α_eV_Å": 0.15}, "structure": {"cell": {"a": 4.742, "c": 16.035}, "sites": [["Fr", "2a", 0, 0, 0], ["Li", "2c", 0, 0.5, 0.25], ["Mg", "2d", 0, 0.5, 0.75], ["Po", "4e", 0, 0, 0.3545]], "relaxed_in": "r²SCAN+rVV10", "starting_structure": "a guess, made by putting other elements into another crystal's structure, with its cell estimated from like compounds, by learned potentials and a fit to DFT's volumes"}, "ground_state": {"method": "r²SCAN+rVV10", "program": "dft", "energy_above_hull_meV_per_atom": 0, "magnetic_order": "none"}, "notes_on_the_results": {"notes": ["Without the coupling, neither edge is a threefold level that lies clear of the other bands, so no split-off energy is given.", "Spins at the valence edge: the band's two branches lie 9.0 meV apart. The edge lies 0.019 Å⁻¹ from Γ, where time reversal makes them meet, and 1.9 meV higher than the band there. Near Γ they part by 2αk, with a linear coefficient α of 0.21 eV Å across [0 0 1] and next to nothing along it. The spins turn the opposite way to k as k goes round the point, in Dresselhaus's pattern. Their component along any one axis makes up at most 50% of their squared length, with each direction of k weighted by its splitting squared. Rashba's pattern makes up 0% of the spins' squared length, with the same weights.", "Spins at the conduction edge: the band's two branches lie 1.0 meV apart. The edge lies 0.004 Å⁻¹ from Γ, where time reversal makes them meet, and under 1 meV lower than the band there. Near Γ they part by 2αk, with a linear coefficient α of 0.15 eV Å across [0 0 1] and next to nothing along it. The spins turn the opposite way to k as k goes round the point, in Dresselhaus's pattern. Their component along any one axis makes up at most 50% of their squared length, with each direction of k weighted by its splitting squared. Rashba's pattern makes up 0% of the spins' squared length, with the same weights."]}, "run_times": {"this_property": ["r²SCAN single point, 2 runs (5 atoms): 7 s (75 k-points) and 13 s (243 k-points) on 4 vCPUs (Intel Xeon).", "r²SCAN single point with band energies, 3 runs (5 atoms, 75 k-points): from 11 s (bands at 10 k-points) to 15 s (bands at 39 k-points) on 4 vCPUs (Intel Xeon), summing to 38 s.", "r²SCAN+SOC single point with band energies (5 atoms, 75 k-points, with a search for the band edges over many further k-points): 32 s on 16 vCPUs (AMD EPYC).", "Together these used 12 vCPU-minutes."]}}